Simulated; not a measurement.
{"formula": "Li2Cu2US4", "space_group": "C2/m", "property": "effective masses", "method": {"name": "r²SCAN without spin–orbit coupling or phonons, as the bare bands' conductivity masses, averaged over each edge's carriers at 300 K", "program": "The DFT code and BoltzTraP2 26.3.1"}, "notes": ["A carrier's mass is the harmonic mean over directions.", "The distance to the next band is the least at one k-point, among the states within 0.1 eV of the edge.", "The moments are held in their order, which a real crystal may have lost at 300 K. Another order, even of nearly the same energy, can halve or double a heavy mass.", "Values are capped at 50 mₑ. A heavier mass is only rough, and the interpolation's noise can make it far too light.", "In reality an actinide's 5f bands are much changed by spin–orbit coupling and by correlation, which are left out, so the figures for any edge that is made of them are only a rough guide.", "The remaining notes are on the crystal's structure and ground state.", "A partly filled 5f shell has several states in r²SCAN, and a calculation can end in one that is up to 0.1 eV per atom above the lowest, with another gap and another ranking of the magnetic orders.", "The ground state's moments on uranium are the spins alone, without the orbital moments that spin–orbit coupling brings. The real moments on uranium, and their order, may be quite different, or they may vanish.", "r²SCAN puts the filled 5f levels of uranium too high and the empty ones too low, so the real gap may be much wider than r²SCAN's.", "The ground state's two gaps alone don't show whether spin–orbit coupling has inverted the bands.", "With spin–orbit coupling a gap in r²SCAN is usually too narrow, unless the bands are inverted, so it needn't be nearer the real one than the gap without.", "r²SCAN can choose the wrong magnetic order, or give one to a crystal that really has none."], "caution": "Some of these results are doubtful; see the notes after them.", "values": {"electron_mass_mₑ": 8.6, "electron_masses_by_direction_mₑ": {"along b": 3.5, "at 9° from c": 19, "at 9° from the normal to the bc plane": "over 50"}, "electron_density_of_states_mass_mₑ": 6.5, "effective_density_of_conduction_states_at_300_K_per_cm3": 4.2e+20, "distance_to_the_next_conduction_band_of_its_spin_eV": 0.09, "hole_mass_mₑ": 1.4, "hole_masses_by_direction_mₑ": {"along b": 0.49, "along c": 15, "normal to the bc plane": "over 50"}, "hole_density_of_states_mass_mₑ": 3.8, "effective_density_of_valence_states_at_300_K_per_cm3": 1.9e+20, "distance_to_the_next_valence_band_of_its_spin_eV": 0.38}, "structure": {"cell": {"a": 13.805, "b": 3.777, "c": 7.549, "beta": 121.14}, "sites": [["Li", "4i", 0.141, 0, 0.7241], ["Cu", "4i", 0.3234, 0, 0.6157], ["U", "2a", 0, 0, 0], ["S", "4i", 0.2269, 0, 0.2528], ["S", "4i", 0.4848, 0, 0.2451]], "relaxed_in": "r²SCAN", "starting_structure": "a calculated one from the Alexandria database"}, "ground_state": {"method": "r²SCAN", "program": "dft", "energy_above_hull_meV_per_atom": 24, "magnetic_order": "antiferromagnetic"}, "notes_on_the_results": {"notes": ["Electrons: 3.55 mₑ along b, 18.9 at 9° from c and 68 at 9° from the normal to the bc plane, with a harmonic mean of 8.58. Their density-of-states mass, with all bands and valleys, is 6.52 mₑ. At the edge's own wavevector, the next band of its spin lies 0.27 eV higher. Among the states within 0.1 eV of the edge, that vertical distance falls to about 0.09 eV.", "Holes: 0.49 mₑ along b, 15.2 along c and 37000 normal to the bc plane, with a harmonic mean of 1.41. Their density-of-states mass, with all bands and valleys, is 3.84 mₑ. At the edge's own wavevector, the next band of its spin lies 0.58 eV lower. Among the states within 0.1 eV of the edge, that vertical distance falls to about 0.38 eV.", "The gap of these bands, 0.46 eV, is well under HSE06's, 1.73, so their edges may be other states than the real ones, or have other shapes.", "The magnetic cell is twice as large as the crystal's primitive cell. That folds the bands, so the next band can be the same one, brought from another wavevector."], "on_the_method": {"known_error": "We have no test on magnets or on bands as narrow as its electrons', whose masses depend strongly on the functional, and whose real carriers often hop as small polarons."}}, "run_times": {"this_property": ["r²SCAN single point with band energies, 7 runs (18 atoms, 120 k-points, spin-polarised): from 18 s (bands at 1 k-point) to 76 s (bands at 250 k-points) on 16 vCPUs (Intel Xeon), summing to 5.7 min.", "BoltzTraP2, band interpolation and Boltzmann transport (18 atoms, 12 bands, 733 irreducible k-points): 24 s on 4 vCPUs (Intel Xeon).", "Together these used 92 vCPU-minutes."]}}